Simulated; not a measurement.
{"series": "Ions by the loss of NH2 from SnClₙ(NH2)2, in the gas", "what_changes": "the number of Cl ligands, n", "about": "These values are gathered from the members' own records, and the series may have further members that aren't given here. A pair of members is compared in the methods that have both. The methods disagree on it if two put it in opposite orders, each by more than any stated margin, and it's otherwise too close to tell if one is within that margin. Signs are counted likewise. A percentage is null where the mean size is within the margin. Agreement between methods doesn't show that they're right.", "quantities": [{"quantity": "the threshold at 0 K of dissociative attachment, with the electron on what is lost, in eV", "methods_and_checks": ["A threshold is the least energy that an electron has to bring for the parts at rest, with no barrier or resonance calculated, and a negative one means that the step gives out energy. Single points in PySCF, in a triple-zeta basis with diffuse functions (quadruple zeta for CCSD(T)), on ωB97X-D3(BJ) structures, with a shared spin–orbit shift and, unless the value is vertical, zero-point energy. A member may never have been made. Each ion has the lowest form that any start reached. Other isomers weren't searched for, and may lie lower. Thresholds of attachment aren't checked against measurements."], "members": [{"member": "e⁻ + Sn(NH2)2 → Sn(NH2) + NH2⁻", "ωB97M-V": 2.55, "PBE0-D3(BJ)": 2.58, "r²SCAN-D4": 2.55, "B2GP-PLYP-D3(BJ)": 2.56, "CCSD(T)": 2.51}, {"member": "e⁻ + SnCl(NH2)2 → SnCl(NH2) + NH2⁻", "ωB97M-V": 0.51, "PBE0-D3(BJ)": 0.67, "r²SCAN-D4": 0.7, "B2GP-PLYP-D3(BJ)": 0.46, "CCSD(T)": 0.43}, {"member": "e⁻ + SnCl2(NH2)2 → SnCl2(NH2) + NH2⁻", "ωB97M-V": 2.38, "PBE0-D3(BJ)": 2.35, "r²SCAN-D4": 2.21, "B2GP-PLYP-D3(BJ)": 2.35, "CCSD(T)": 2.4}], "agreement": {"margin": 0.05, "all methods": {"on_each_member's_sign": {"agree": 3, "disagree": 0}, "on_each_pair's_order": {"agree": 3, "disagree": 0}}, "PBE0-D3(BJ) against ωB97M-V": {"on_each_member's_sign": {"agree": 3, "disagree": 0}, "on_each_pair's_order": {"agree": 3, "disagree": 0}, "mean_difference": 0.0533, "mean_absolute_difference_as_percent_of_the_mean_size": 4.0, "mean_absolute_difference_in_changes_between_members_as_percent_of_their_mean_size": 9.3}, "r²SCAN-D4 against ωB97M-V": {"on_each_member's_sign": {"agree": 3, "disagree": 0}, "on_each_pair's_order": {"agree": 3, "disagree": 0}, "mean_difference": 0.00667, "mean_absolute_difference_as_percent_of_the_mean_size": 6.6, "mean_absolute_difference_in_changes_between_members_as_percent_of_their_mean_size": 17.6}, "B2GP-PLYP-D3(BJ) against ωB97M-V": {"on_each_member's_sign": {"agree": 3, "disagree": 0}, "on_each_pair's_order": {"agree": 3, "disagree": 0}, "mean_difference": -0.0233, "mean_absolute_difference_as_percent_of_the_mean_size": 1.7, "mean_absolute_difference_in_changes_between_members_as_percent_of_their_mean_size": 2.9}, "CCSD(T) against ωB97M-V": {"on_each_member's_sign": {"agree": 3, "disagree": 0}, "on_each_pair's_order": {"agree": 3, "disagree": 0}, "mean_difference": -0.0333, "mean_absolute_difference_as_percent_of_the_mean_size": 2.6, "mean_absolute_difference_in_changes_between_members_as_percent_of_their_mean_size": 4.9}}}, {"quantity": "the threshold at 0 K of dissociative ionisation, in eV", "methods_and_checks": ["A threshold is the least energy that an electron has to bring for the parts at rest, with no barrier or resonance calculated, and a negative one means that the step gives out energy. Single points in PySCF, in a triple-zeta basis with diffuse functions (quadruple zeta for CCSD(T)), on ωB97X-D3(BJ) structures, with a shared spin–orbit shift and, unless the value is vertical, zero-point energy. A member may never have been made. Each ion has the lowest form that any start reached. Other isomers weren't searched for, and may lie lower. The check that follows covers only the members that are marked as within it. On 16 measured thresholds of dissociative ionisation (of halomethanes, three hydrides and three carbonyls), ωB97M-V is off by a mean of 0.25 eV (2.1%), which passes the limit of 3% that was set beforehand, as do its trends."], "members": [{"member": "e⁻ + Sn(NH2)2 → Sn(NH2)⁺ + NH2 + 2 e⁻", "ωB97M-V": 9.8, "PBE0-D3(BJ)": 9.75, "r²SCAN-D4": 9.78, "B2GP-PLYP-D3(BJ)": 9.77, "CCSD(T)": 9.84}, {"member": "e⁻ + SnCl(NH2)2 → SnCl(NH2)⁺ + NH2 + 2 e⁻", "ωB97M-V": 10.21, "PBE0-D3(BJ)": 10.16, "r²SCAN-D4": 10.17, "B2GP-PLYP-D3(BJ)": 10.11, "CCSD(T)": 10.25}, {"member": "e⁻ + SnCl2(NH2)2 → SnCl2(NH2)⁺ + NH2 + 2 e⁻", "ωB97M-V": 11.04, "PBE0-D3(BJ)": 10.93, "r²SCAN-D4": 10.9, "B2GP-PLYP-D3(BJ)": 11.0, "CCSD(T)": 11.1}], "agreement": {"margin": 0.05, "all methods": {"on_each_member's_sign": {"agree": 3, "disagree": 0}, "on_each_pair's_order": {"agree": 3, "disagree": 0}}, "PBE0-D3(BJ) against ωB97M-V": {"on_each_member's_sign": {"agree": 3, "disagree": 0}, "on_each_pair's_order": {"agree": 3, "disagree": 0}, "mean_difference": -0.07, "mean_absolute_difference_as_percent_of_the_mean_size": 0.7, "mean_absolute_difference_in_changes_between_members_as_percent_of_their_mean_size": 4.8}, "r²SCAN-D4 against ωB97M-V": {"on_each_member's_sign": {"agree": 3, "disagree": 0}, "on_each_pair's_order": {"agree": 3, "disagree": 0}, "mean_difference": -0.0667, "mean_absolute_difference_as_percent_of_the_mean_size": 0.6, "mean_absolute_difference_in_changes_between_members_as_percent_of_their_mean_size": 9.7}, "B2GP-PLYP-D3(BJ) against ωB97M-V": {"on_each_member's_sign": {"agree": 3, "disagree": 0}, "on_each_pair's_order": {"agree": 3, "disagree": 0}, "mean_difference": -0.0567, "mean_absolute_difference_as_percent_of_the_mean_size": 0.5, "mean_absolute_difference_in_changes_between_members_as_percent_of_their_mean_size": 5.6}, "CCSD(T) against ωB97M-V": {"on_each_member's_sign": {"agree": 3, "disagree": 0}, "on_each_pair's_order": {"agree": 3, "disagree": 0}, "mean_difference": 0.0467, "mean_absolute_difference_as_percent_of_the_mean_size": 0.5, "mean_absolute_difference_in_changes_between_members_as_percent_of_their_mean_size": 1.6}}}, {"quantity": "the threshold at 0 K of dissociative attachment, with the electron on what remains, in eV", "methods_and_checks": ["A threshold is the least energy that an electron has to bring for the parts at rest, with no barrier or resonance calculated, and a negative one means that the step gives out energy. Single points in PySCF, in a triple-zeta basis with diffuse functions (quadruple zeta for CCSD(T)), on ωB97X-D3(BJ) structures, with a shared spin–orbit shift and, unless the value is vertical, zero-point energy. A member may never have been made. Each ion has the lowest form that any start reached. Other isomers weren't searched for, and may lie lower. Thresholds of attachment aren't checked against measurements."], "members": [{"member": "e⁻ + Sn(NH2)2 → Sn(NH2)⁻ + NH2", "ωB97M-V": 2.7, "PBE0-D3(BJ)": 2.5, "r²SCAN-D4": 2.39, "B2GP-PLYP-D3(BJ)": 2.7, "CCSD(T)": 2.63}, {"member": "e⁻ + SnCl(NH2)2 → SnCl(NH2)⁻ + NH2", "ωB97M-V": 0.33, "PBE0-D3(BJ)": 0.34, "r²SCAN-D4": 0.32, "B2GP-PLYP-D3(BJ)": 0.3, "CCSD(T)": 0.31}, {"member": "e⁻ + SnCl2(NH2)2 → SnCl2(NH2)⁻ + NH2", "ωB97M-V": -0.36, "PBE0-D3(BJ)": -0.39, "r²SCAN-D4": -0.5, "B2GP-PLYP-D3(BJ)": -0.43, "CCSD(T)": -0.33}], "agreement": {"margin": 0.05, "all methods": {"on_each_member's_sign": {"agree": 3, "disagree": 0}, "on_each_pair's_order": {"agree": 3, "disagree": 0}}, "PBE0-D3(BJ) against ωB97M-V": {"on_each_member's_sign": {"agree": 3, "disagree": 0}, "on_each_pair's_order": {"agree": 3, "disagree": 0}, "mean_difference": -0.0733, "mean_absolute_difference_as_percent_of_the_mean_size": 7.1, "mean_absolute_difference_in_changes_between_members_as_percent_of_their_mean_size": 6.9}, "r²SCAN-D4 against ωB97M-V": {"on_each_member's_sign": {"agree": 3, "disagree": 0}, "on_each_pair's_order": {"agree": 3, "disagree": 0}, "mean_difference": -0.153, "mean_absolute_difference_as_percent_of_the_mean_size": 13.6, "mean_absolute_difference_in_changes_between_members_as_percent_of_their_mean_size": 9.8}, "B2GP-PLYP-D3(BJ) against ωB97M-V": {"on_each_member's_sign": {"agree": 3, "disagree": 0}, "on_each_pair's_order": {"agree": 3, "disagree": 0}, "mean_difference": -0.0333, "mean_absolute_difference_as_percent_of_the_mean_size": 2.9, "mean_absolute_difference_in_changes_between_members_as_percent_of_their_mean_size": 2.3}, "CCSD(T) against ωB97M-V": {"on_each_member's_sign": {"agree": 3, "disagree": 0}, "on_each_pair's_order": {"agree": 3, "disagree": 0}, "mean_difference": -0.02, "mean_absolute_difference_as_percent_of_the_mean_size": 3.5, "mean_absolute_difference_in_changes_between_members_as_percent_of_their_mean_size": 3.3}}}]}